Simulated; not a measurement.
{"fragment": "RhO(CH2CHCHCH2)", "formula": "RhC4H6O", "face": "Rh(100)", "about": "Part of a network of reactions for the thermal atomic layer deposition of Rh on itself. The slab was cut from the crystal at rev-vdW-DF2's lattice (a = 3.811 Å), and is 7.6 Å thick, with its lowest 60% of atoms held. In rev-vdW-DF2 its surface energy is 14% above that of the lowest face that was tried, (111). In rev-vdW-DF2's tests of this slab with Cl, CO and an adatom, a finer k-mesh than the energies' moved an energy of adsorption by up to 0.01 eV (0.6%), a wider cell (where the site was the same) by 0.007 eV (0.4%), and more held layers by 0.02 eV (1.1%), where the percentages are of those energies' mean size.", "method": "Plane-wave PAW DFT. rev-vdW-DF2 made the structures and vibrations, from starts that learned potentials proposed, and r²SCAN+rVV10, optB88-vdW and RPBE are single points on those structures. optB88-vdW is close kin to rev-vdW-DF2, so their agreement shows little, and RPBE has no dispersion, so it binds large fragments too weakly. A star marks what is adsorbed. Each fragment is alone in its cell on a clean face, where a film that grows is crowded and rough. Energies are electronic, with no zero-point energy unless they say so. The slab is Rh80, with its lowest 48 atoms held, in a cell of 1.16 nm² by 25 Å, with a dipole correction. Its k-mesh is 2×2 shifted for structures and 3×3 for energies, which are extrapolated from a Gaussian smearing of 0.2 eV. Each energy had a search for lower electronic states. rev-vdW-DF2's also tested for a magnet, and the other methods have spin only where it found one. Free molecules and solids were relaxed in rev-vdW-DF2 too, in cells and meshes of their own, and each method has one cutoff for them and the slab. Atoms count as bonded within 1.22 times the sum of their covalent radii plus 0.1 Å, and hollows of different stacking aren't told apart. Wavenumbers are with the slab held still, so by the reduced mass the stretch of a bond to one of its atoms is too low, by up to about half where that atom is much the lighter.", "search": "The learned potential PET-MAD relaxed 112 starts, which were made by docking it at random sites. It then tried 96 changes to the lowest. Another learned potential relaxed 144 more starts. DFT relaxed 5 of the proposed structures.", "known_errors": ["Against 9 binding energies of H, O and small molecules on Ru, Rh and Ir, derived from measurements, the mean absolute error was 0.33 eV (29% of the mean size) in rev-vdW-DF2, 0.49 (43%) in r²SCAN+rVV10, 0.33 (29%) in optB88-vdW and 0.29 (25%) in RPBE. In rev-vdW-DF2, all of them were too strong. RPBE's error is mostly that of NH₃ and two alkanes, which it binds too weakly or not at all. In rev-vdW-DF2, 7 differences between them of over 0.2 eV (0.61 on average) were 25% off, and 100% had the right sign. So rev-vdW-DF2 missed our pass mark (0.2 eV and 25%, with differences under 50% off and 85% right in sign). Trends between faces are barely tested. No measured case had a halogen, a precursor or a large ligand, or was on Mo or a compound.", "In all 26 whole reactions that were checked against tabulated enthalpies (of metal halides, carbonyls and RuO₄), all four methods put the way from the gaseous precursor to the film too far uphill, by a mean 1.6 to 1.9 eV a molecule (47% to 57% of the mean size). Their spread doesn't show this error, and how it's shared among the steps is unknown.", "A random 75 early fragments were searched again, about three times as hard and from another seed. In rev-vdW-DF2 that found a state over 0.1 eV lower (3% of a mean formation energy) in 6 of them, by at most 0.8 eV. The larger ones among them had had about 50 to 65 starts on PET-MAD, where later ones have 112."], "first_starts_that_became_something_else_on_PET-MAD": {"RhO* + CH2CHCHCH2*": 1, "RhO(CH2CHCCH2)* + H*": 1}, "formation_energy_eV": {"reaction": "Rh(solid) + 4 CH4(g) + H2O(g) → RhO(CH2CHCHCH2)* + 6 H2(g)", "rev-vdW-DF2": 3.28, "r²SCAN+rVV10": 3.39, "optB88-vdW": 3.21, "RPBE": 5.24, "range": "2.03 eV, 54% of their mean size (0.18 eV without RPBE)", "signs": "agree"}, "in_rev-vdW-DF2": {"bonded": "Rh to 4 Rh; C to 1 Rh (×3); O to 2 Rh", "bonds_to_the_slab_Å": {"Rh1–Rh(s)": [2.52, 2.53, 2.62, 2.65], "C5–Rh(s)": [2.21], "C7–Rh(s)": [2.17], "C9–Rh(s)": [2.12], "O12–Rh(s)": [1.98, 2.02]}, "own_bonds_Å": {"Rh1–C2": 2.07, "C2–C5": 1.46, "C5–C7": 1.47, "C7–C9": 1.46, "Rh1–O12": 1.98}, "bader_charge_e": -0.69, "bader_charges_e": {"Rh1": 0.32, "C2": -0.14, "C5": -0.07, "C7": -0.08, "C9": -0.11, "O12": -0.78}, "work_function_eV": {"clean": 5.37, "with_it": 4.73}, "d_band_centre_of_the_bonded_atoms_when_clean_eV": -1.69, "largest_move_of_a_slab_atom_Å": 0.24, "wavenumbers_cm-1": "85 107 110 131 162 165 283 312 341 375 403 459 484 500 524 607 641 766 852 883 931 954 1002 1075 1120 1153 1241 1346 1387 1391 2890 2928 2936 2939 3000 3017", "poses_and_their_eV_above_it_on_the_structures_mesh": [["Rh to 4 Rh; C to 2 Rh; H to 1 Rh; C to 1 Rh (×2); O to 2 Rh", -0.01], ["Rh to 4 Rh; C to 1 Rh (×3); O to 2 Rh", 0.0], ["Rh to 4 Rh; C to 1 Rh (×4); O to 2 Rh", 0.04], ["Rh to 4 Rh; C to 2 Rh; C to 1 Rh (×3); O to 2 Rh", 0.12], ["Rh to 4 Rh; C to 1 Rh (×4); O to 1 Rh", 0.2]], "structure_Å": "Rh1 0.00 0.00 1.74; C2 1.58 0.67 2.89; H3 2.32 -0.12 3.07; H4 0.97 0.89 3.79; C5 2.10 1.86 2.21; H6 1.54 2.79 2.41; C7 3.54 2.08 2.05; H8 4.20 1.31 2.48; C9 4.03 3.46 2.06; H10 3.35 4.21 2.50; H11 5.07 3.58 2.40; O12 -1.96 -0.04 1.47; Rh(s) -1.52 1.40 0.13; Rh(s) -1.54 -1.42 0.12; Rh(s) 1.34 1.47 0.18; Rh(s) 1.26 -1.36 0.04; Rh(s) 3.93 1.41 0.02; Rh(s) 3.95 4.06 0.03"}, "run_times": ["a search for a fragment's poses with the learned potential PET-MAD (92 atoms): 983 s on 16 vCPUs (AMD EPYC).", "relaxations with a learned potential, and not DFT (92 atoms): 25 s on one shared H100.", "rev-vdW-DF2 relaxation of a slab, 6 runs (80 to 92 atoms): 67 to 338 s each on 16 vCPUs (AMD EPYC, Intel Xeon).", "rev-vdW-DF2 single point on a slab, with a search for lower electronic states, 4 runs (80 to 92 atoms): 36 to 799 s each on 16 vCPUs (AMD EPYC, Intel Xeon).", "r²SCAN+rVV10 single point on a slab, with a search for lower electronic states, 2 runs (80 to 92 atoms): 157 to 456 s each on 16 vCPUs (AMD EPYC, Intel Xeon).", "optB88-vdW single point on a slab, with a search for lower electronic states, 2 runs (80 to 92 atoms): 82 to 129 s each on 16 vCPUs (AMD EPYC, Intel Xeon).", "RPBE single point on a slab, with a search for lower electronic states, 2 runs (80 to 92 atoms): 78 to 153 s each on 16 vCPUs (Intel Xeon).", "rev-vdW-DF2 force constants of an adsorbate by finite differences in the DFT code, 2 runs (92 atoms): 903 to 2,822 s each on 16 vCPUs (AMD EPYC, Intel Xeon)."]}